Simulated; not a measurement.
{"material": "amorphous W₃₃Ti₁₆Te₅₁ oxide", "family": "optical oxide films and glasses", "design": {"base": "Te", "second": "Ti", "second_percent": 16, "third": "W", "third_percent": 33, "fourth": null, "fourth_percent": 0}, "nominal_atomic_percent": {"O": 69.97, "Te": 15.32, "Ti": 4.8, "W": 9.91}, "method": "One cell of this glass, which learned potentials quenched from the melt and DFT then relaxed. One cell's values scatter about the glass's. Springs kept the hot anions from pairing. So fast a quench leaves more disorder than a real glass has, and the composition may really crystallise or unmix. VASP then calculated the cells in r²SCAN+rVV10 at one k-point, without spin. A cell counts as relaxed if no force is over 0.15 eV/Å. A learned potential proposes how the ions follow a strain or a field, and directions in which it slides are pinned. That can leave one cell's modulus a fifth too high. The moduli are Voigt's averages, an upper bound. Neighbours are counted within 1.32 times the cation's usual distance to its three nearest anions, and their means are over the cations. The mean bond length averages each kind of bond's median. The formation energy is from the elements' crystals and molecules, whose runs had their own cutoff and k-meshes, with no correction. The electrons' responses are plain r²SCAN's. The spectrum is of independent electrons on a finer mesh, with the empty bands raised by HSE06's shift. Tauc's line is fitted where α is 30,000 to 200,000 per cm, and no gap is given where it ends well below the cells' lowest transitions. The index is at 633 nm, from ε∞ in a finite field, with that spectrum's dispersion.", "check_against_measurements": {"summary": "Against measurements on dense films and bulk glasses of oxides and oxynitrides, this method's mean error, and its root-mean-square error in a change, were: density 1% low and 5% (45 cases); Young's modulus 18% low and 21% (29 cases); index 1% high and 3% (34 cases); dielectric constant κ 3% low and 37% (76 cases); Tauc gap 13% low and 23% (31 cases, and 1 with no value). Over amorphous materials of all sorts, they were 1% high and 2% for 50 bond lengths, and 1% high and 13% for 53 coordination numbers. No formation energy or thermal conductivity was compared.", "properties": {"density": {"bar": "met", "least_change_taken_as_resolved": "12%"}, "Young's modulus": {"bar": "missed, with an error in a change of 21% (23% among films), against a bar of 11% and 64% for predicting no change", "least_change_taken_as_resolved": "26%"}, "refractive index": {"bar": "missed, with an error in a change of 4.1% among films, against a bar of 3.5% and 19% for predicting no change", "least_change_taken_as_resolved": "7%"}, "dielectric constant κ": {"bar": "missed, with an error in a change of 37% (45% among films), against a bar of 15% and 90% for predicting no change", "least_change_taken_as_resolved": "57%"}, "Tauc gap": {"bar": "missed, with an error in a change of 23%, against a bar of 9% and 39% for predicting no change", "least_change_taken_as_resolved": "26%"}, "mean bond length": {"bar": "missed, with an error in a change of 2.7% among films, against a bar of 2% and 22% for predicting no change", "least_change_taken_as_resolved": "4%"}, "mean coordination number": {"bar": "missed, with an error in a change of 13% (15% among films), against a bar of 10% and 69% for predicting no change", "least_change_taken_as_resolved": "17%"}}}, "atoms_in_the_cell": {"O": 70, "Te": 15, "Ti": 5, "W": 10}, "density_g_per_cm3": 5.662, "youngs_modulus_gpa": 49.829, "mean_coordination": 4.9, "mean_bond_length_angstrom": 1.928, "formation_energy_ev_per_atom": -1.864, "static_dielectric_constant": 30.21, "refractive_index": 2.139, "tauc_gap_ev": 3.352, "bulk_modulus_gpa": 32.785, "shear_modulus_gpa": 19.984, "electronic_dielectric_constant": 4.298, "hse06_gap_between_levels_at_gamma_ev": 3.483, "failures": [], "structure_from_the_learned_potential": {"cubic_cell_side_angstrom": 11.533, "positions_angstrom": {"O": [[10.0, 5.086, 2.18], [10.597, 3.4, 8.142], [4.426, 3.477, 8.884], [5.711, 1.983, 1.963], [3.156, 5.825, 4.001], [6.251, 0.759, 4.078], [6.06, 4.976, 10.491], [8.754, 0.371, 4.604], [3.924, 11.007, 9.564], [0.793, 5.109, 4.024], [2.554, 10.922, 5.362], [10.325, 9.629, 10.754], [5.799, 5.69, 5.518], [1.695, 6.646, 6.396], [4.846, 9.359, 4.966], [9.285, 1.889, 9.731], [5.765, 1.243, 9.753], [5.666, 5.546, 8.075], [2.496, 8.657, 3.536], [10.381, 6.782, 5.805], [9.393, 2.408, 6.048], [4.295, 7.02, 10.485], [2.873, 5.985, 8.806], [11.052, 10.962, 3.461], [4.09, 11.035, 2.754], [1.464, 10.985, 7.949], [11.084, 4.118, 10.84], [3.526, 4.649, 6.397], [3.4, 1.34, 7.886], [5.425, 11.203, 0.363], [0.437, 1.578, 9.78], [0.558, 8.686, 1.349], [3.153, 8.758, 7.973], [9.431, 8.679, 7.683], [1.616, 3.775, 9.074], [10.545, 0.807, 7.439], [3.521, 6.794, 1.524], [1.427, 10.637, 11.151], [5.797, 9.082, 10.629], [8.648, 4.858, 10.336], [10.857, 10.386, 5.983], [8.811, 6.05, 7.919], [10.42, 0.526, 0.364], [7.813, 0.918, 7.64], [0.068, 6.127, 8.601], [5.446, 4.307, 2.961], [1.56, 4.847, 1.646], [8.788, 9.163, 4.332], [7.872, 3.077, 2.721], [3.427, 4.432, 11.108], [7.367, 7.15, 9.772], [9.339, 3.16, 0.612], [7.039, 3.334, 5.038], [9.296, 9.72, 1.673], [6.834, 10.215, 2.824], [0.463, 2.469, 1.077], [10.637, 2.946, 3.469], [1.906, 2.545, 3.433], [10.755, 6.521, 11.355], [4.481, 2.666, 4.884], [7.802, 10.84, 10.41], [7.853, 0.702, 1.166], [8.247, 6.405, 0.774], [6.1, 10.351, 8.242], [7.732, 5.814, 3.463], [1.434, 8.045, 10.083], [0.353, 8.426, 7.605], [0.96, 3.901, 6.277], [7.662, 3.658, 8.117], [5.959, 7.546, 1.078]], "Te": [[0.952, 5.241, 10.101], [10.486, 0.795, 5.334], [3.892, 1.717, 9.67], [7.389, 10.507, 4.63], [3.352, 10.754, 7.627], [5.354, 4.193, 6.711], [11.109, 10.264, 7.867], [5.838, 6.011, 3.629], [4.266, 8.203, 0.367], [1.945, 6.498, 2.646], [9.087, 4.292, 3.74], [0.652, 2.443, 8.015], [10.387, 9.272, 3.21], [7.495, 2.526, 0.846], [7.469, 8.0, 11.415]], "Ti": [[1.959, 7.526, 8.232], [7.423, 5.383, 9.041], [9.166, 10.886, 0.274], [5.756, 0.041, 2.024], [10.713, 2.094, 10.955]], "W": [[5.903, 2.576, 3.9], [8.852, 2.264, 7.886], [3.458, 10.012, 4.139], [4.367, 5.172, 9.877], [0.7, 3.383, 2.569], [0.518, 9.195, 11.197], [6.055, 10.845, 9.887], [10.229, 7.095, 7.479], [9.629, 5.244, 0.285], [1.955, 5.142, 5.535]]}}, "structure_relaxed_by_dft": {"cubic_cell_side_angstrom": 11.445, "positions_angstrom": {"O": [[9.95, 5.025, 2.214], [10.528, 3.318, 8.123], [4.413, 3.435, 8.825], [5.647, 2.007, 1.906], [3.094, 5.757, 3.946], [6.256, 0.791, 4.011], [6.051, 4.924, 10.451], [8.678, 0.391, 4.593], [3.9, 10.848, 9.451], [0.719, 5.033, 4.013], [2.306, 10.885, 5.196], [10.259, 9.521, 10.685], [5.742, 5.678, 5.496], [1.681, 6.625, 6.319], [4.761, 9.562, 5.05], [9.193, 1.855, 9.693], [5.726, 1.213, 9.608], [5.614, 5.504, 8.035], [2.643, 8.557, 3.436], [10.295, 6.795, 5.693], [9.32, 2.443, 6.001], [4.283, 6.986, 10.4], [2.853, 5.918, 8.736], [10.897, 10.893, 3.453], [4.024, 11.078, 2.702], [1.421, 10.855, 7.942], [11.019, 4.089, 10.755], [3.49, 4.594, 6.364], [3.34, 1.323, 7.87], [5.397, 11.108, 0.315], [0.457, 1.532, 9.687], [0.588, 8.606, 1.382], [3.143, 8.691, 7.87], [9.281, 8.59, 7.619], [1.625, 3.702, 8.997], [10.497, 0.788, 7.35], [3.422, 6.73, 1.44], [1.445, 10.575, 11.093], [5.753, 8.988, 10.521], [8.618, 4.792, 10.272], [10.779, 10.272, 5.917], [8.786, 5.933, 7.83], [10.363, 0.503, 0.389], [7.818, 0.823, 7.56], [0.083, 6.068, 8.543], [5.399, 4.354, 2.927], [1.523, 4.837, 1.638], [8.667, 9.121, 4.346], [7.79, 3.082, 2.683], [3.422, 4.386, 11.042], [7.355, 7.096, 9.695], [9.299, 3.109, 0.65], [6.989, 3.355, 4.98], [9.232, 9.612, 1.705], [6.73, 10.116, 2.836], [0.47, 2.454, 1.091], [10.508, 2.86, 3.456], [1.896, 2.539, 3.459], [10.714, 6.497, 11.331], [4.421, 2.634, 4.807], [7.775, 10.721, 10.293], [7.792, 0.695, 1.171], [8.178, 6.335, 0.784], [6.08, 10.22, 8.101], [7.686, 5.796, 3.48], [1.486, 7.97, 10.025], [0.314, 8.374, 7.591], [0.912, 3.887, 6.279], [7.562, 3.588, 8.057], [5.892, 7.486, 1.076]], "Te": [[1.001, 5.181, 10.01], [10.469, 0.695, 5.16], [3.875, 1.728, 9.624], [7.259, 10.489, 4.637], [3.305, 10.668, 7.571], [5.319, 4.163, 6.674], [10.98, 10.241, 7.813], [5.824, 6.036, 3.628], [4.221, 8.167, 0.368], [1.901, 6.489, 2.618], [9.021, 4.221, 3.78], [0.671, 2.379, 7.923], [10.241, 9.162, 3.259], [7.457, 2.515, 0.806], [7.42, 7.922, 11.344]], "Ti": [[1.942, 7.461, 8.154], [7.432, 5.317, 8.981], [9.105, 10.791, 0.284], [5.723, 0.053, 1.973], [10.63, 2.069, 10.849]], "W": [[5.845, 2.613, 3.816], [8.798, 2.232, 7.779], [3.383, 10.043, 4.078], [4.371, 5.156, 9.82], [0.68, 3.372, 2.586], [0.549, 9.116, 11.135], [6.031, 10.728, 9.745], [10.156, 7.061, 7.389], [9.608, 5.196, 0.322], [1.925, 5.089, 5.485]]}}, "run_times": ["melt and quench on the learned potential PET-MAD-S 1.6 (with VASP's single points, to correct its pressure), 6 runs (100 to 103 atoms): 8,023 to 23,661 s each on 4 vCPUs (AMD EPYC).", "r²SCAN+rVV10 relaxation in VASP, 6 runs (100 to 103 atoms): 760 to 3,988 s each on 16 vCPUs (AMD EPYC, Intel Xeon).", "r²SCAN response to a field in VASP, 4 runs (100 to 103 atoms): 1,231 to 2,581 s each on 16 vCPUs (AMD EPYC, Intel Xeon).", "r²SCAN+rVV10 force constants in VASP, 4 runs (100 to 103 atoms): 506 to 927 s each on 16 vCPUs (AMD EPYC).", "r²SCAN+rVV10 elastic constants in VASP, 6 runs (100 to 103 atoms): 793 to 1,285 s each on 16 vCPUs (AMD EPYC, Intel Xeon).", "HSE06 levels in VASP, 4 runs (100 to 103 atoms): 298 to 370 s each on 16 vCPUs (AMD EPYC, Intel Xeon).", "r²SCAN optical spectrum in VASP, 4 runs (100 to 103 atoms): 464 to 681 s each on 16 vCPUs (AMD EPYC, Intel Xeon)."]}